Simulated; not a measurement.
{"formula": "TbMnO3", "space_group": "Pnma", "property": "the electronic and static permittivities, Born charges and optical vibrations at Γ", "method": {"name": "the dielectric response, starting from the crystal as relaxed in r²SCANh", "program": "our DFT code", "run_in": "r²SCAN, with HSE06's ε∞", "as_run": ["A magnet's response isn't set up here in r²SCANh, so the crystal was relaxed again in r²SCAN. Its cell is then 0.2% larger, and its gap on the k-mesh is 0.94 eV."], "in_general": "Perturbation theory gives the electronic permittivity and, except in most magnets, the Born charges. Where it can't take the ground state's functional, another stands in. Harmonic vibrations give the ions' part. Against measurements, r²SCAN's electronic permittivity was typically 5% off (HSE06's 2%), at worst 31% high or 66% low, and the top frequency 3%. Across 120 crystals, r²SCAN's static permittivity was typically 4% off below 20, and 21% above. Our DFT code gives the electrons' response and force constants. A repeat uses VASP. Our own scripts take slopes where runs give only forces or Berry phases, impose symmetry and sum rules, find the modes, and apply Gonze and Lee's formulas.", "caveats": ["Our DFT code calculated the vibrations at Γ and the Born charges in r²SCAN, from the forces and the Berry phases with atoms moved, for the relaxed crystal, in its magnetic order. Perturbation theory here doesn't take that functional with spin, so the electronic permittivity is HSE06's, on the same structure. In our tests HSE06's electronic permittivity was 5% below the measured one in MnO, and 7 to 25% below PBEsol+U's in four oxides.", "Our PAW files hold the 4f electrons of Tb in the core, as those of a trivalent ion, so its 4f moments and levels are left out unless a method treats that shell by name."]}, "notes": ["A magnet's response isn't set up here in r²SCANh, so the crystal was relaxed again in r²SCAN. Its cell is then 0.2% larger, and its gap on the k-mesh is 0.94 eV.", "Our DFT code calculated the vibrations at Γ and the Born charges in r²SCAN, from the forces and the Berry phases with atoms moved, for the relaxed crystal, in its magnetic order. Perturbation theory here doesn't take that functional with spin, so the electronic permittivity is HSE06's, on the same structure. In our tests HSE06's electronic permittivity was 5% below the measured one in MnO, and 7 to 25% below PBEsol+U's in four oxides."], "values": {"electronic_permittivity": "4.92 (in HSE06, on the structure from r²SCAN)", "static_permittivity": 17.3, "refractive_index": "2.218 (in HSE06, on the structure from r²SCAN)", "birefringence": "0.09 (in HSE06, on the structure from r²SCAN)", "lowest_optical_vibration_at_Γ_in_cm⁻¹": "84 (in r²SCAN)", "highest_vibration_at_Γ_without_the_longitudinal_shift_in_cm⁻¹": "649 (in r²SCAN)", "highest_vibration_at_Γ_with_the_longitudinal_shift_in_cm⁻¹": 730}, "structure": {"cell": {"a": 5.845, "b": 7.35, "c": 5.268}, "sites": [["Tb", "4c", 0.0845, 0.25, 0.4821], ["Mn", "4a", 0, 0, 0], ["O", "4c", 0.4657, 0.25, 0.6094], ["O", "8d", 0.1725, 0.5528, 0.704]], "relaxed_in": "r²SCANh", "starting_structure": "a measured one from the Crystallography Open Database"}, "notes_on_the_results": {"notes": ["Electronic permittivity ε∞, with the ions held: 4.82 along a, 4.77 along b and 5.17 along c, with a mean of 4.92. Well below the gap and above the vibrations, the mean gives a refractive index of 2.218, and the birefringence is 0.090.", "Born charges in e, as means over directions: Tb +3.87 (principal values +3.59, +3.73 and +4.28), Mn +3.44 (principal values +2.58, +3.74 and +3.98), O1 −2.40 (principal values −3.36, −2.05 and −1.78), O2 −2.45 (principal values −3.24, −2.13 and −1.99).", "Static permittivity, with the ions free and the cell held: 14.9 along a, 16.2 along b and 20.8 along c, with a mean of 17.3. Of the 12.4 that the ions add to the mean, 1.77 comes from the vibration at 257 cm⁻¹ (kinetic energy 47% O and 45% Mn), 1.67 from that at 225 cm⁻¹ (70% Mn, 17% O and 13% Tb) and 1.58 from that at 372 cm⁻¹ (72% O and 27% Mn). The lowest vibration that adds 0.1 or more is at 119 cm⁻¹ (76% Tb and 20% Mn), and adds 0.10. The polar vibrations' mean frequency, weighted by what each adds and taken over inverse squares, is 244 cm⁻¹.", "Optical vibrations at Γ, without the longitudinal shift, run from 84 to 649 cm⁻¹, and number 57. The lowest one's kinetic energy is 84% Tb and 13% Mn, and the highest one's 98% O. With the field that a long polar wave brings, the highest frequency in any direction is 730 cm⁻¹, and that vibration's kinetic energy is 79% O and 20% Mn.", "For comparison, the crystal was relaxed again and calculated wholly in PBEsol, with a U of 3.9 eV on Mn. Its volume there is the same. That gives a mean electronic permittivity of 6.25 and a static one of 18.1, with the lowest vibration at 85 cm⁻¹."]}, "run_times": {"this_calculation": ["Our DFT code, r²SCAN single point (20 atoms, 54 k-points, spin-polarised): 46 s on 4 vCPUs (Intel Xeon).", "Our DFT code, r²SCAN single point, 2 runs (20 atoms, spin-polarised): 38 s (160 k-points) and 48 s (192 k-points) on 16 vCPUs (Intel Xeon).", "Our DFT code, r²SCAN relaxation, 2 runs (20 atoms, spin-polarised): 39 s (90 k-points, 2 steps) and 80 s (54 k-points, 7 steps) on 16 vCPUs (Intel Xeon).", "Our DFT code, r²SCAN single point with band energies, 3 runs (20 atoms, 160 k-points, spin-polarised): from 35 s (bands at 37 k-points) to 61 s (bands at 181 k-points) on 16 vCPUs (Intel Xeon), summing to 2.2 min.", "Our DFT code, r²SCAN finite-difference Γ-point phonons with their ground state (20 atoms, 96 k-points, spin-polarised): 13 min on 16 vCPUs (Intel Xeon).", "Our DFT code, r²SCAN single point with Berry-phase polarisation, 18 runs (20 atoms, 245 k-points, spin-polarised): 2.6 to 4.7 min each on 16 vCPUs, summing to 69 min.", "Our DFT code, HSE06 single point (20 atoms, 36 k-points, spin-polarised): 4.3 min on 16 vCPUs (Intel Xeon).", "Our DFT code, HSE06 DFPT permittivity and Born charges with their ground state (20 atoms, 36 k-points, spin-polarised): 12 min on 32 vCPUs (AMD EPYC).", "Our DFT code, PBEsol+U single point, 4 runs (20 atoms, spin-polarised): from 15 s (24 k-points, light settings) to 27 s (54 k-points) on 4 vCPUs (Intel Xeon), summing to 85 s.", "Our DFT code, PBEsol+U single point (20 atoms, 160 k-points, spin-polarised): 28 s on 16 vCPUs (Intel Xeon).", "Our DFT code, PBEsol+U search for the lowest filling of the orbitals, 2 runs (20 atoms, 18 k-points, spin-polarised, light settings): 11 to 19 s each on 4 vCPUs (Intel Xeon).", "Our DFT code, PBEsol+U relaxation (20 atoms, 54 k-points, spin-polarised, 6 steps): 85 s on 16 vCPUs (AMD EPYC).", "Our DFT code, PBEsol+U single point with band energies, 3 runs (20 atoms, 160 k-points, spin-polarised): from 29 s (bands at 23 k-points) to 47 s (bands at 97 k-points) on 16 vCPUs (Intel Xeon), summing to 2.0 min.", "Our DFT code, PBEsol+U DFPT Γ-point phonons, permittivity and Born charges with their ground state (20 atoms, 72 k-points, 288-point k-mesh for the field's response in a reduced basis, spin-polarised): 37 min on 16 vCPUs (Intel Xeon).", "Together these used 42 vCPU-hours."]}}